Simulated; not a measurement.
{"formula": "Sr2SnGeN", "space_group": "P2_1/m", "property": "Mössbauer parameters", "of": {"nucleus": "119Sn"}, "method": {"name": "r²SCAN+rVV10", "program": "dft", "known_error": "In our tests its isomer shifts missed 27 measured ones by 0.12 mm/s on average, and its splittings were typically a quarter off, and too large for tin(II)."}, "notes": ["The parameters are for atoms at rest. Velocities are for the γ ray of 23.87 keV. The splitting has the sign of eQVzz, for the excited level's tabulated quadrupole moment Q of −132 mb (Stone, IAEA, INDC(NDS)-0833, 2021).", "The isomer shift is against CaSnO₃ or SnO₂, from the density at the nucleus by a straight line that is fitted to the measured shifts of 27 sites. How well it ranks similar crystals hasn't been tested.", "Spin–orbit coupling is left out, which can move the gradients at and beside Sn. In our tests it moved some heavy elements' by next to nothing, and Bi's in Bi₂Se₃ by over half."], "values": {"sites": {"Sn": {"isomer_shift_mm_per_s": 2.08, "quadrupole_splitting_mm_per_s": 1.48, "Vzz_1e21_V_per_m2": -17.6, "asymmetry": 0.34, "Vzz_axis": "at 77° to its shortest bond (to Ge)"}}}, "structure": {"cell": {"a": 6.903, "b": 4.157, "c": 9.313, "beta": 110.3}, "sites": [["Sr", "2e", 0.2033, 0.25, 0.4653], ["Sr", "2e", 0.2184, 0.25, 0.861], ["Sn", "2e", 0.7082, 0.25, 0.8243], ["Ge", "2e", 0.5356, 0.25, 0.2883], ["N", "2e", 0.8213, 0.25, 0.3351]], "relaxed_in": "r²SCAN+rVV10", "starting_structure": "a calculated one from the Alexandria database"}, "ground_state": {"method": "r²SCAN+rVV10", "program": "dft", "energy_above_hull_meV_per_atom": 55, "magnetic_order": "none"}, "notes_on_the_results": {"notes": ["By Löwdin's projections, Sn's valence shell holds 1.35 s and 2.87 p electrons, of which the p orbital along the axis of Vzz holds 1.16 electrons, and the two across it 0.86 each on average. These counts move charge from anions to cations, so they compare only between sites with like neighbours, and to about 0.03 electron. In our tests such counts followed large changes of a gradient, but not always those of about 10%. In a few test crystals an s electron was worth about +3.6 mm/s of shift, and a p electron −0.4."]}, "run_times": {"this_property": ["r²SCAN+rVV10 single point with electric field gradients, 2 runs (10 atoms): 21 s (770 k-points) and 41 s (1,620 k-points) on 16 vCPUs (AMD EPYC).", "r²SCAN+rVV10 single point (10 atoms, 360 k-points): 19 s on 16 vCPUs (AMD EPYC).", "Together these used 22 vCPU-minutes."]}}